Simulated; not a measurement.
{"formula": "SrAgAu2Ga", "space_group": "I-4m2", "property": "optical response and colour of a metal", "method": {"name": "r²SCAN", "program": "dft", "known_error": "In our tests on 21 metals, its reflectance near 633 nm missed the measured one by 4 percentage points in the median, but by 19 to 28 in copper, TiN and AuAl₂, and in an earlier test by 38 in VN."}, "notes": ["The spectrum is that of independent particles, without local fields or spin–orbit coupling. The free electrons' damping isn't calculated, but taken as 0.1 eV. The transitions between bands are smeared by 0.1 eV, and their lifetimes, which would smooth peaks and dips, are left out.", "A reflectance is a flat surface's at normal incidence, and the colour is that of its mirror reflection in daylight. They and ε are means over polarisations. The film is free-standing and has that mean ε, and the sunlight is AM1.5G. The sphere is far smaller than the wavelength, and a value for a range is a mean over photon energy.", "r²SCAN puts the filled d bands of Ag and Au too high, so any transitions from them begin too low, in a true metal by some tenths of an eV.", "The lowest plasmon is taken as the first energy at which ε₁ rises through zero with an ε₂ under 2, or under 5 if that zero is sharp. The strongest peak of energy loss can lie far higher. Over 8 eV ε₁ often grazes zero, so the plasmon can be many eV wide, and another zero could have counted. Its energy hasn't been tested against measurement."], "values": {"unscreened_plasma_energy_of_free_electrons_eV": 5.26, "least_unscreened_plasma_energy_over_polarisations_eV": 4.55, "polarisation_of_plasmon_and_onset": "across c", "lowest_plasmon_eV": 9.6, "interband_onset_eV": null, "reflectance_percent": {"450 nm": 63, "550 nm": 70, "633 nm": 74, "650 nm": 74}, "permittivity_at_633_nm": {"ε1": -16, "ε2": 14}, "interband_ε2": {"0.5 eV": 65, "0.75 eV": 55, "1 eV": 37, "1.25 eV": 27, "1.5 eV": 19, "2 eV": 12, "3 eV": 4.9, "5 eV": 4.9}, "plasmonic_quality_−ε1/ε2_at_633_nm": 1.2, "colour_CIELAB": {"L*": 87, "a*": -1, "b*": 6, "C*": 6}, "sunlight_absorbed_by_an_opaque_piece_percent": 30, "daylight_through_a_10_nm_film_percent": 34, "width_of_hyperbolic_range_eV": 0.0, "absorption_of_a_small_sphere_in_water_um2_per_um3": {"400 to 700 nm": 30, "700 to 1350 nm": 4.8}, "mean_interband_ε2_from_800_to_2500_nm": 38}, "structure": {"cell": {"a": 4.265, "c": 12.292}, "sites": [["Sr", "2a", 0, 0, 0], ["Ag", "2c", 0, 0.5, 0.25], ["Au", "4e", 0, 0, 0.3883], ["Ga", "2d", 0, 0.5, 0.75]], "relaxed_in": "r²SCAN", "starting_structure": "a calculated one from the Alexandria database"}, "ground_state": {"method": "r²SCAN", "program": "dft", "energy_above_hull_meV_per_atom": 69, "magnetic_order": "none"}, "notes_on_the_results": {"notes": ["The free electrons' plasma energy is 5.26 eV (5.6 across c and 4.6 along c). The plasmon is given for light polarised across c, where the crystal conducts best. That polarisation's ε₁ first rises through zero at 4.22 eV, but with an ε₂ of 4.3 that is too damped to count as a plasmon. With such a loss a zero counts only if its width is under a fifth of its energy, and this one's width is 2.18 eV. The lowest zero that is sharp, or has little loss, is the plasmon at 9.60 eV. By axis, the lowest plasmons are: none under 8 eV (a zero at 4.22 eV is too damped) across c and 7.71 eV (a zero at 0.62 eV is too damped) along c.", "Up to 8 eV, the mean ε₂ of the transitions between bands has local peaks of 68 at 0.5 eV and 5.8 at 4.4 eV. For light polarised across c, the ε₂ of the transitions between bands is already over 1 at 0.3 eV, the lowest energy that is looked at, so no onset is given. A clear window, in which it stays under 1 just above the plasmon, is looked for only where the plasmon lies under 5 eV.", "At 633 nm, depending on the polarisation, it reflects 71% across c and 79% along c, a contrast of 8 points.", "Between 0.5 and 5 eV, a small sphere of it in water absorbs with its most prominent peak at 3.12 eV, where its cross-section for each volume is 79 μm² per μm³ and ε is −2.6 + 3.0i for the polarisation that absorbs most. The sphere's plasmon needs ε₁ near −3.5 and a small ε₂.", "From 3.40 eV to 4.04 eV, ε₁ is negative for one polarisation and positive for another, and that is the widest of several such stretches. But to count as hyperbolic it has to be larger in size than ε₂ in both, and no such range is 0.05 eV wide. Within that stretch it comes nearest at 3.52 eV, where ε is −1.1 + 4.8i across c and 0.50 + 5.2i along c."]}, "run_times": {"this_property": ["r²SCAN single point with independent-particle optics (5 atoms, 512 k-points, 80 bands, k·p interpolation between the k-points): 72 s on 4 vCPUs (Intel Xeon)."]}}